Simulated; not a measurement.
{"formula": "Ba2CeTiO6", "space_group": "C2/m", "property": "spin–orbit splittings at the band edges", "method": {"name": "r²SCAN with spin–orbit coupling", "program": "dft", "known_error": "In our tests on 11 semiconductors with no atom heavier than tellurium, r²SCAN's split-off energies were typically 5% under the measured ones (in Carrier and Wei, arXiv:cond-mat/0403409), while its gaps are usually too narrow, and its spin splittings have had only one test against measurement (Sakano et al., arXiv:1205.3005)."}, "notes": ["The bands, and so the gap, were made self-consistent with spin–orbit coupling, with no atom moved.", "The crystal has an inversion, which with time reversal keeps every level twofold, so no band's spins are split.", "Coordinates of k are in the reciprocal axes of the conventional cell.", "The remaining notes are on the crystal's structure and ground state.", "The gap in r²SCAN is typically 20 to 30% too narrow, by our tests."], "values": {"r²SCAN_gap_without_the_coupling_eV": 2.47, "r²SCAN_gap_with_the_coupling_eV": 2.38, "valence_top_at": "near k = (0.69, 0.33, −0.67)", "conduction_bottom_at": "zone-boundary point k = (0, 0, 0.5)", "valence_spin_splitting_meV": 0, "valence_spin_splitting_coefficient_α_eV_Å": 0, "conduction_spin_splitting_meV": 0, "conduction_spin_splitting_coefficient_α_eV_Å": 0}, "structure": {"cell": {"a": 10.303, "b": 5.947, "c": 5.957, "beta": 125.3}, "sites": [["Ba", "4i", 0.2498, 0, 0.7496], ["Ce", "2a", 0, 0, 0], ["Ti", "2d", 0, 0.5, 0.5], ["O", "4i", 0.2652, 0, 0.2438], ["O", "8j", 0.0108, 0.2649, 0.2762]], "relaxed_in": "r²SCAN", "starting_structure": "a calculated one, made by putting other elements into a structure from the Materials Project or the Crystallography Open Database and relaxing it with the learned potential PET-OMat"}, "ground_state": {"method": "r²SCAN", "program": "dft", "energy_above_hull_meV_per_atom": 12, "magnetic_order": "none"}, "notes_on_the_results": {"notes": ["Without the coupling, neither edge is a threefold level that lies clear of the other bands, so no split-off energy is given."]}, "run_times": {"this_property": ["r²SCAN+SOC single point with band energies (10 atoms, 4×4×4 k-mesh, with a search for the band edges over many further k-points): 26 s on 16 vCPUs (Intel Xeon)."]}}